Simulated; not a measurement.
{"formula": "Ba4SbPCl2", "space_group": "P2/m", "property": "effective masses", "method": {"name": "r²SCAN+rVV10 without spin–orbit coupling or phonons, as the bare bands' conductivity masses, averaged over each edge's carriers at 300 K", "program": "Our DFT code and BoltzTraP2 26.3.1", "known_error": "In our tests against HSE06 with spin–orbit coupling, r²SCAN's mean masses were 8% off for the electrons of 12 semiconductors and 13% off for the holes of nine, which were mostly too light."}, "notes": ["A carrier's mass is the harmonic mean over directions.", "The distance to the next band is the least at one k-point, among the states within 0.1 eV of the edge.", "Spin–orbit coupling on its heavy atoms can change the masses markedly.", "Values are capped at 50 mₑ. A heavier mass is only rough, and the interpolation's noise can make it far too light.", "The remaining notes are on the crystal's structure and ground state.", "Without spin–orbit coupling, a narrow gap in r²SCAN+rVV10 of a compound of Sb, Te, Hg or Tl can be too wide as well as too narrow."], "values": {"electron_mass_mₑ": 0.47, "electron_masses_by_direction_mₑ": {"at 4° from the normal to the bc plane": 0.45, "along b": 0.47, "at 4° from c": 0.51}, "electron_density_of_states_mass_mₑ": 0.98, "effective_density_of_conduction_states_at_300_K_per_cm3": 2.4e+19, "conduction_bottom_at": "Γ", "distance_to_the_next_conduction_band_eV": 0.0, "hole_mass_mₑ": 1.2, "hole_masses_by_direction_mₑ": {"along b": 0.45, "along [101]": 2.9, "at 3° from [10−1]": "over 50"}, "hole_density_of_states_mass_mₑ": 2.8, "effective_density_of_valence_states_at_300_K_per_cm3": 1.2e+20, "valence_top_at": "Γ", "distance_to_the_next_valence_band_eV": 0.17}, "structure": {"cell": {"a": 7.905, "b": 4.801, "c": 8.346, "beta": 110.68}, "sites": [["Ba", "2m", 0.2343, 0, 0.7341], ["Ba", "2n", 0.239, 0.5, 0.2604], ["Sb", "1a", 0, 0, 0], ["P", "1f", 0, 0.5, 0.5], ["Cl", "1e", 0.5, 0.5, 0], ["Cl", "1g", 0.5, 0, 0.5]], "relaxed_in": "r²SCAN+rVV10", "starting_structure": "a calculated one from the Alexandria database"}, "ground_state": {"method": "r²SCAN+rVV10", "program": "our DFT code", "energy_above_hull_meV_per_atom": 55, "magnetic_order": "none"}, "repeats": [{"of": "a calculation of effective masses", "report": ["Carrier masses, on the structure that our DFT code relaxed, by BoltzTraP2 on VASP's bands in r²SCAN+rVV10 without spin–orbit coupling, whose gap is 0.96 eV. They are averaged over the carriers in all of a band edge's valleys at 300 K, with one relaxation time.", "Electrons, whose edge lies at Γ: 0.45 mₑ at 4° from the normal to the bc plane, 0.47 along b and 0.51 at 4° from c, with a harmonic mean of 0.47. Their density-of-states mass, with all bands and valleys, is 0.98 mₑ. At the edge's own wavevector, the next band lies 0.85 eV higher. Among the states within 0.1 eV of the edge, that vertical distance falls to zero.", "Holes, whose edge lies at Γ: 0.45 mₑ along b, 2.93 along [101] and 220 at 3° from [10−1], with a harmonic mean of 1.16. Their density-of-states mass, with all bands and valleys, is 2.81 mₑ. At the edge's own wavevector, the next band lies 0.27 eV lower. Among the states within 0.1 eV of the edge, that vertical distance falls to about 0.17 eV.", "A mass over 50 mₑ is only rough, and the interpolation's noise can make it far too light.", "Each run chooses its own uniform k-mesh, which here has 168 points, so part of any difference from another run may be the mesh's."], "run_times": {"this_calculation": ["BoltzTraP2, band interpolation and Boltzmann transport (8 atoms, 6 bands, 814 irreducible k-points): 26 s on 4 vCPUs (AMD EPYC)."]}}], "notes_on_the_results": {"notes": ["Holes, whose edge lies at Γ: 0.45 mₑ along b, 2.93 along [101] and 220 at 3° from [10−1], with a harmonic mean of 1.17. Their density-of-states mass, with all bands and valleys, is 2.80 mₑ. At the edge's own wavevector, the next band lies 0.27 eV lower. Among the states within 0.1 eV of the edge, that vertical distance falls to about 0.17 eV."]}, "run_times": {"this_property": ["Our DFT code, r²SCAN+rVV10 single point with band energies, 6 runs (8 atoms, 80 k-points): from 4 s (bands at 52 k-points) to 23 s (bands at 320 k-points) on 16 vCPUs, summing to 78 s.", "BoltzTraP2, band interpolation and Boltzmann transport (8 atoms, 6 bands, 811 irreducible k-points): 24 s on 4 vCPUs (Intel Xeon).", "Together these used 22 vCPU-minutes."]}}